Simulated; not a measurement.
{"material": "amorphous SiO₂/largely crystalline HfO₂ with an oxide layer of 50% Tl and 50% Y", "family": "dipole layers between amorphous silica and largely crystalline hafnia", "design": {"dopant": "Y", "codopant": "Tl", "share": 50}, "added_cations_1e14_per_cm2": {"Tl": 3.63, "Y": 3.63}, "method": "Learned potentials made this structure. NEP89 quenched the two films, and PET-MAD relaxed them, and then, with every mass set to 25 u, melted the middle of the stack at 5000 K, held it at 3200 K for 4.5 ps, cooled it to 1400 K in 9 ps and then to 100 K, and relaxed it. r²SCAN at 500 eV (PAW, Γ point, dipole correction) then relaxed it for up to 12 steps, towards 0.12 eV/Å. Atoms tagged 0 stayed where the potentials put them, and those tagged 2 moved as one body. The undoped stacks' and crystalline oxides' values were calculated beforehand in the DFT code, with the same PAW files. A threshold shift is the vacuum step of a blank, which is the same stack with a layer of HfO₂, less this stack's.", "check_against_measurements": "This method missed its check: for six elements, differences between mean shifts were 0.32 V off, where 0.25 was allowed and predicting no change gives 0.44. That supports a large change's direction, and not its size. The other quantities are unchecked. No measured shift was compared for Tl. Measured with Y alone, in other stacks: −0.14 V for 0.1 nm of its oxide, and −0.22 V for 0.7 nm (Zheng et al., IEEE Transactions on Electron Devices, 2022).", "limits": "There is no silicon channel, gate metal or fixed charge, and the layer was put at the interface by hand. The potentials have no explicit long-range electrostatics. PET-MAD's energies favour large dipoles more than r²SCAN's do, so it probably exaggerates differences between layers. The slab's free faces can set its gap. The melt's height is fixed by an assumed volume for each oxide, which the added thickness mostly repeats.", "note": "This is one small glass. Its step scatters from glass to glass by 0.6 to 1.2 V, depending on the layer, so only the mean of many is a prediction. A state's shares are as the DFT code divides it among the atoms, and another division would give other shares.", "zero_of_the_shifts": "The blank only adds HfO₂ to HfO₂, which should shift nothing, yet its vacuum step lies 0.26 ± 0.05 V from that of the stack with no layer, for an unknown cause. So the zero of these shifts is unsure by about that much, and those from the blank were mostly more negative than the measured ones.", "threshold_shift_of_all_cells_V": {"mean": -0.823, "standard_error": 0.08, "cells": 124, "mean_from_the_stack_with_no_layer": -0.56}, "r2SCAN": {"vacuum_step_hafnia_less_silica_eV": -0.257, "slab_gap_eV": 3.739, "highest_filled_state_shares": {"Si": 0.0, "O": 0.57, "Hf": 0.03, "Y": 0.02, "Tl": 0.37}, "lowest_empty_state_shares": {"Si": 0.24, "O": 0.59, "Hf": 0.01, "Y": 0.06, "Tl": 0.1}, "threshold_shift_V": -1.538, "largest_force_left_eV_per_angstrom": 0.273, "dopants": {"Tl": {"effective_coordination_number": 3.36, "oxygen_bond_angstrom": 2.62, "share_of_its_oxygens_on_Si": 0.36, "share_of_its_oxygens_on_Hf": 0.79}, "Y": {"effective_coordination_number": 4.53, "oxygen_bond_angstrom": 2.228, "share_of_its_oxygens_on_Si": 0.56, "share_of_its_oxygens_on_Hf": 0.5}}, "Si_O_Si_bridges": 44, "oxygens_on_one_Si": 8, "O_O_bonds": 0}, "structure_from_the_learned_potentials": {"cell_angstrom": [10.5, 10.5, 29.0], "elements": "Si O O Si O O Si O O O O O O O O O O O Si Si O Si O O O O Si Si O O Si O O Si Si O Si O Si Si O O O O Si Si O O O O O O O Si Si O O O Si Si Si O O Si O O O Si O O O Si O O O O Hf O O O O Hf O O O O Hf O O O O O O Hf O Hf O O Hf O O O O Hf Hf Hf Hf Hf O Hf Hf Hf Hf O Hf Hf Hf O Hf O O O O Hf O Hf O O O O O O O O O O Hf O O Hf O Hf O O Y O Tl O Tl O Tl O Y O Tl O O Y Y O", "tags": "0010011010001101100100001001101110110010011110000110110111001001011101011112112111121122221212222122122211212111212211221112211122121222112221121111111111111111", "positions_angstrom": [[9.808, 4.388, 5.966], [6.827, 3.411, 7.76], [9.52, 6.515, 11.97], [0.954, 9.727, 6.414], [6.502, 7.398, 5.418], [4.935, 6.912, 9.872], [3.023, 4.508, 9.089], [2.878, 5.903, 8.322], [8.568, 7.448, 9.741], [0.759, 0.532, 5.428], [5.803, 4.938, 5.97], [9.678, 7.114, 7.422], [5.042, 6.084, 12.292], [2.389, 1.717, 11.542], [9.866, 4.404, 7.581], [3.008, 8.356, 9.158], [7.62, 0.888, 11.76], [4.779, 7.23, 7.255], [6.358, 0.833, 6.402], [8.03, 10.147, 10.766], [8.28, 4.0, 5.572], [10.03, 7.358, 5.859], [0.396, 3.266, 5.474], [7.738, 0.859, 7.301], [6.146, 4.668, 10.092], [0.888, 8.255, 5.733], [6.811, 3.658, 6.164], [9.65, 7.711, 10.918], [1.304, 10.162, 10.288], [4.859, 0.7, 7.118], [0.066, 3.668, 9.026], [2.871, 8.499, 11.76], [3.534, 2.757, 13.585], [3.263, 0.778, 7.552], [5.844, 3.422, 9.069], [3.503, 4.822, 10.67], [3.914, 7.117, 8.598], [10.159, 9.804, 7.436], [3.403, 1.361, 12.796], [6.037, 6.415, 6.613], [4.265, 3.652, 8.579], [0.939, 4.793, 12.617], [4.916, 0.923, 12.15], [1.636, 3.883, 8.768], [5.024, 5.562, 10.804], [0.844, 1.93, 6.279], [7.196, 6.24, 7.772], [6.655, 10.052, 5.421], [10.175, 5.834, 5.292], [0.413, 2.154, 9.812], [9.988, 4.528, 10.278], [2.39, 1.992, 6.842], [0.678, 7.722, 10.374], [1.73, 1.224, 10.153], [7.415, 8.677, 5.815], [9.148, 9.156, 11.531], [6.022, 2.153, 10.067], [3.012, 1.114, 9.115], [9.21, 0.554, 7.948], [8.287, 7.394, 8.19], [7.562, 3.842, 13.65], [6.299, 2.237, 5.557], [8.869, 8.301, 5.171], [1.98, 8.689, 10.418], [10.222, 1.77, 7.478], [8.818, 4.131, 12.639], [6.671, 9.347, 10.552], [6.258, 1.787, 11.668], [7.6, 8.695, 7.457], [8.845, 0.269, 9.491], [2.43, 9.941, 7.082], [9.995, 4.94, 11.906], [6.183, 5.312, 20.196], [4.927, 8.44, 13.827], [6.233, 0.038, 20.156], [6.274, 9.039, 23.818], [2.744, 9.642, 18.036], [6.445, 2.509, 19.623], [2.775, 9.041, 23.82], [4.496, 5.55, 18.049], [4.052, 3.058, 18.805], [6.054, 9.148, 18.158], [1.267, 3.241, 19.102], [4.52, 6.636, 21.816], [2.758, 5.72, 20.102], [7.712, 5.094, 18.055], [4.518, 2.638, 23.392], [9.772, 6.6, 23.777], [1.022, 9.36, 22.007], [2.772, 3.786, 23.829], [9.905, 4.761, 15.975], [6.269, 1.345, 23.763], [4.162, 8.4, 18.892], [2.772, 10.476, 22.286], [1.014, 1.39, 21.807], [6.274, 10.476, 22.29], [4.518, 1.385, 21.806], [7.691, 10.319, 18.004], [9.773, 10.48, 22.293], [9.774, 9.043, 23.824], [6.536, 7.698, 19.47], [4.523, 9.358, 22.001], [8.022, 1.389, 21.81], [4.524, 7.892, 23.396], [1.006, 1.398, 19.58], [5.882, 4.068, 18.463], [1.019, 2.638, 23.397], [2.836, 8.607, 14.272], [6.267, 3.787, 23.819], [0.77, 6.869, 19.639], [4.624, 6.701, 19.724], [8.44, 3.669, 16.669], [8.025, 7.892, 23.397], [9.454, 7.623, 18.978], [6.27, 5.226, 22.296], [2.771, 5.227, 22.302], [2.575, 4.456, 18.235], [2.804, 0.473, 20.078], [1.023, 7.894, 23.402], [9.77, 1.347, 23.767], [2.875, 8.925, 16.211], [1.346, 6.115, 17.896], [4.609, 0.241, 17.974], [9.772, 5.23, 22.303], [8.025, 6.638, 21.814], [4.687, 1.347, 19.681], [9.788, 0.434, 20.117], [2.334, 4.236, 16.287], [8.023, 4.112, 22.01], [8.026, 9.361, 22.004], [8.93, 2.349, 18.094], [2.772, 6.599, 23.773], [6.361, 3.275, 16.77], [2.768, 1.345, 23.758], [1.021, 4.113, 22.015], [6.275, 6.596, 23.767], [8.007, 1.158, 19.442], [6.163, 8.069, 16.563], [4.517, 4.109, 22.004], [8.02, 2.64, 23.396], [9.769, 3.789, 23.829], [8.093, 6.339, 19.608], [0.964, 7.971, 14.387], [1.018, 6.641, 21.819], [1.076, 6.038, 15.726], [1.385, 0.64, 17.79], [10.131, 9.981, 13.944], [6.868, 5.132, 14.335], [5.763, 1.33, 15.454], [9.806, 5.432, 20.241], [1.114, 2.253, 15.644], [1.47, 8.636, 19.17], [3.031, 4.788, 13.06], [6.448, 3.052, 12.656], [9.75, 9.214, 17.232], [8.081, 2.82, 14.807], [3.231, 6.413, 14.547], [5.077, 8.531, 11.735], [5.499, 6.708, 15.046], [2.855, 0.108, 13.655]]}, "structure_after_r2SCAN": {"cell_angstrom": [10.5, 10.5, 29.0], "elements": "Si O O Si O O Si O O O O O O O O O O O Si Si O Si O O O O Si Si O O Si O O Si Si O Si O Si Si O O O O Si Si O O O O O O O Si Si O O O Si Si Si O O Si O O O Si O O O Si O O O O Hf O O O O Hf O O O O Hf O O O O O O Hf O Hf O O Hf O O O O Hf Hf Hf Hf Hf O Hf Hf Hf Hf O Hf Hf Hf O Hf O O O O Hf O Hf O O O O O O O O O O Hf O O Hf O Hf O O Y O Tl O Tl O Tl O Y O Tl O O Y Y O", "tags": "0010011010001101100100001001101110110010011110000110110111001001011101011112112111121122221212222122122211212111212211221112211122121222112221121111111111111111", "positions_angstrom": [[9.808, 4.388, 5.966], [6.827, 3.411, 7.76], [9.499, 6.521, 11.965], [0.954, 9.727, 6.414], [6.502, 7.398, 5.418], [4.828, 6.935, 9.972], [3.01, 4.498, 9.074], [2.878, 5.903, 8.322], [8.524, 7.386, 9.742], [0.759, 0.532, 5.428], [5.803, 4.938, 5.97], [9.678, 7.114, 7.422], [4.961, 5.791, 12.424], [2.379, 1.864, 11.453], [9.866, 4.404, 7.581], [2.979, 8.386, 9.063], [7.576, 0.843, 11.712], [4.779, 7.23, 7.255], [6.358, 0.833, 6.402], [8.026, 10.157, 10.676], [8.28, 4.0, 5.572], [10.03, 7.358, 5.859], [0.396, 3.266, 5.474], [7.738, 0.859, 7.301], [6.062, 4.711, 10.082], [0.888, 8.255, 5.733], [6.811, 3.658, 6.164], [9.605, 7.706, 10.902], [1.265, 10.215, 10.24], [4.859, 0.7, 7.118], [0.109, 3.713, 8.987], [2.792, 8.495, 11.597], [3.706, 2.675, 13.511], [3.263, 0.778, 7.552], [5.836, 3.471, 9.049], [3.406, 4.799, 10.651], [3.914, 7.117, 8.598], [10.159, 9.804, 7.436], [3.423, 1.386, 12.635], [6.037, 6.415, 6.613], [4.265, 3.652, 8.579], [0.869, 4.875, 12.718], [4.889, 0.893, 11.883], [1.668, 3.838, 8.623], [4.912, 5.533, 10.878], [0.844, 1.93, 6.279], [7.196, 6.24, 7.772], [6.655, 10.052, 5.421], [10.175, 5.834, 5.292], [0.396, 2.215, 9.788], [10.152, 4.65, 10.222], [2.39, 1.992, 6.842], [0.589, 7.761, 10.246], [1.704, 1.277, 10.111], [7.415, 8.677, 5.815], [9.068, 9.141, 11.479], [6.086, 2.148, 9.94], [3.02, 1.104, 9.113], [9.21, 0.554, 7.948], [8.287, 7.394, 8.19], [7.572, 3.794, 13.41], [6.299, 2.237, 5.557], [8.869, 8.301, 5.171], [1.896, 8.71, 10.289], [10.222, 1.77, 7.478], [8.797, 4.054, 12.361], [6.692, 9.421, 10.246], [6.26, 1.779, 11.52], [7.6, 8.695, 7.457], [8.916, 0.33, 9.498], [2.43, 9.941, 7.082], [10.011, 4.964, 11.845], [5.762, 5.542, 19.523], [4.931, 8.516, 13.413], [5.778, 0.274, 19.492], [5.826, 9.271, 23.141], [2.289, 9.882, 17.53], [6.001, 2.763, 19.061], [2.328, 9.274, 23.143], [4.156, 5.785, 17.35], [3.67, 3.298, 18.073], [5.646, 9.41, 17.627], [0.926, 3.461, 18.236], [4.073, 6.868, 21.138], [2.346, 5.891, 19.388], [7.282, 5.381, 17.391], [4.071, 2.87, 22.715], [9.324, 6.832, 23.1], [0.574, 9.593, 21.33], [2.324, 4.019, 23.152], [9.647, 4.863, 15.456], [5.822, 1.578, 23.086], [3.776, 8.633, 18.268], [2.325, 10.708, 21.609], [0.567, 1.622, 21.13], [5.826, 10.709, 21.613], [4.07, 1.618, 21.129], [7.276, 10.635, 17.38], [9.326, 10.712, 21.616], [9.326, 9.276, 23.147], [6.108, 7.968, 18.937], [4.076, 9.591, 21.324], [7.575, 1.622, 21.133], [4.076, 8.124, 22.719], [0.464, 1.683, 18.878], [5.498, 4.273, 17.832], [0.572, 2.87, 22.72], [2.768, 8.577, 13.906], [5.819, 4.019, 23.142], [0.367, 7.018, 18.94], [4.204, 6.918, 19.055], [8.146, 3.895, 16.227], [7.577, 8.125, 22.72], [9.058, 7.838, 18.27], [5.823, 5.459, 21.618], [2.323, 5.46, 21.625], [2.24, 4.71, 17.479], [2.317, 0.772, 19.374], [0.575, 8.126, 22.724], [9.323, 1.58, 23.09], [2.451, 9.126, 15.752], [0.976, 6.312, 17.167], [4.177, 0.475, 17.355], [9.325, 5.462, 21.626], [7.578, 6.87, 21.137], [4.231, 1.614, 19.021], [9.325, 0.604, 19.494], [2.111, 4.48, 15.462], [7.575, 4.344, 21.332], [7.579, 9.593, 21.327], [8.695, 2.644, 17.729], [2.325, 6.831, 23.096], [6.112, 3.332, 16.257], [2.32, 1.577, 23.08], [0.574, 4.346, 21.338], [5.828, 6.829, 23.09], [7.575, 1.422, 18.884], [6.002, 8.272, 16.095], [4.07, 4.342, 21.327], [7.573, 2.873, 22.719], [9.322, 4.021, 23.152], [7.668, 6.62, 18.954], [0.854, 8.074, 13.749], [0.571, 6.873, 21.142], [0.686, 6.219, 14.991], [0.764, 0.721, 17.198], [10.358, 10.287, 13.542], [7.018, 5.08, 14.215], [5.822, 1.231, 15.083], [9.35, 5.649, 19.561], [0.569, 2.518, 15.158], [1.129, 8.762, 18.656], [2.991, 4.677, 13.296], [6.401, 3.058, 12.471], [9.147, 9.386, 16.479], [8.077, 2.71, 14.511], [3.221, 6.617, 14.344], [4.952, 8.998, 11.42], [5.51, 6.79, 14.628], [2.844, 0.093, 13.345]]}, "run_times": ["melt and quench of 2 cells with the learned potential PET-MAD, 64 runs (160 atoms): 2,143 to 5,660 s each on 4 vCPUs (AMD EPYC, Intel Xeon).", "r²SCAN relaxation, 124 runs (160 atoms): 97 to 1,588 s each on 16 vCPUs (AMD EPYC, Intel Xeon).", "HSE06 single point, 4 runs (160 atoms): 531 to 1,010 s each on 16 vCPUs (AMD EPYC, Intel Xeon)."]}